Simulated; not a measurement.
{"material": "amorphous SiO₂/largely crystalline HfO₂ with an oxide layer of 75% Ta and 25% Lu", "family": "dipole layers between amorphous silica and largely crystalline hafnia", "design": {"dopant": "Lu", "codopant": "Ta", "share": 75}, "added_cations_1e14_per_cm2": {"Lu": 1.81, "Ta": 5.44}, "method": "Learned potentials made this structure. NEP89 quenched the two films, and PET-MAD relaxed them, and then, with every mass set to 25 u, melted the middle of the stack at 5000 K, held it at 3200 K for 4.5 ps, cooled it to 1400 K in 9 ps and then to 100 K, and relaxed it. r²SCAN at 500 eV (PAW, Γ point, dipole correction) then relaxed it for up to 12 steps, towards 0.12 eV/Å. Atoms tagged 0 stayed where the potentials put them, and those tagged 2 moved as one body. The undoped stacks' and crystalline oxides' values were calculated beforehand in the DFT code, with the same PAW files. A threshold shift is the vacuum step of a blank, which is the same stack with a layer of HfO₂, less this stack's.", "check_against_measurements": "This method missed its check: for six elements, differences between mean shifts were 0.32 V off, where 0.25 was allowed and predicting no change gives 0.44. That supports a large change's direction, and not its size. The other quantities are unchecked. No measured shift was compared for Lu.", "limits": "There is no silicon channel, gate metal or fixed charge, and the layer was put at the interface by hand. The potentials have no explicit long-range electrostatics. PET-MAD's energies favour large dipoles more than r²SCAN's do, so it probably exaggerates differences between layers. The slab's free faces can set its gap. The melt's height is fixed by an assumed volume for each oxide, which the added thickness mostly repeats.", "note": "This is one small glass. Its step scatters from glass to glass by 0.6 to 1.2 V, depending on the layer, so only the mean of many is a prediction. A state's shares are as the DFT code divides it among the atoms, and another division would give other shares.", "zero_of_the_shifts": "The blank only adds HfO₂ to HfO₂, which should shift nothing, yet its vacuum step lies 0.26 ± 0.05 V from that of the stack with no layer, for an unknown cause. So the zero of these shifts is unsure by about that much, and those from the blank were mostly more negative than the measured ones.", "threshold_shift_of_all_cells_V": {"mean": 0.035, "standard_error": 0.078, "cells": 127, "mean_from_the_stack_with_no_layer": 0.296}, "r2SCAN": {"vacuum_step_hafnia_less_silica_eV": -1.666, "slab_gap_eV": 3.747, "highest_filled_state_shares": {"Si": 0.03, "O": 0.9, "Hf": 0.0, "Ta": 0.01, "Lu": 0.07}, "lowest_empty_state_shares": {"Si": 0.0, "O": 0.32, "Hf": 0.07, "Ta": 0.6, "Lu": 0.0}, "threshold_shift_V": 0.399, "largest_force_left_eV_per_angstrom": 0.175, "dopants": {"Lu": {"effective_coordination_number": 4.67, "oxygen_bond_angstrom": 2.136, "share_of_its_oxygens_on_Si": 0.5, "share_of_its_oxygens_on_Hf": 0.25}, "Ta": {"effective_coordination_number": 4.8, "oxygen_bond_angstrom": 1.923, "share_of_its_oxygens_on_Si": 0.13, "share_of_its_oxygens_on_Hf": 0.52}}, "Si_O_Si_bridges": 44, "oxygens_on_one_Si": 8, "O_O_bonds": 0}, "structure_from_the_learned_potentials": {"cell_angstrom": [10.5, 10.5, 30.0], "elements": "Si O Si O O O O O O Si O O Si O O O Si O O O Si O O O Si O O O O O Si O Si Si Si Si Si Si O O O O O Si Si O O O Si O O Si O Si Si O O Si O Si O O O O Si O O O O O Si O O O O Hf O O O O Hf O O Hf O Hf Hf O O O O O Hf O Hf O Hf O Hf Hf Hf O Hf O Hf O Hf O Hf O O Hf O O Hf O Hf O O O O O O Hf Hf Hf Hf O O O O Hf O O O O O O O O O Hf O O Ta O O O O O O Ta O O O O O O Ta O Lu O O Ta O Ta O Lu O Ta", "tags": "11010110011110111000000011111010111100011100100100101001100110111001000112222112122212121111211211121212221122211211221112111221122222221111221211111111111111111111111111", "positions_angstrom": [[9.282, 3.706, 13.38], [8.286, 2.454, 13.286], [9.562, 9.841, 6.667], [10.322, 7.216, 11.918], [8.583, 8.67, 6.059], [9.731, 3.952, 11.812], [0.639, 1.802, 11.936], [3.155, 3.699, 8.222], [9.185, 4.072, 5.962], [3.026, 5.129, 11.589], [2.026, 0.278, 10.11], [0.433, 9.735, 11.901], [7.624, 8.245, 9.886], [2.905, 9.26, 7.955], [3.762, 8.902, 10.405], [5.772, 3.493, 10.022], [2.463, 9.306, 9.529], [1.441, 1.63, 7.658], [7.373, 2.01, 6.142], [2.531, 6.176, 7.672], [7.741, 3.559, 6.593], [5.068, 5.57, 7.952], [2.299, 7.861, 5.731], [6.284, 1.317, 8.413], [1.444, 0.459, 11.632], [1.1, 3.066, 9.867], [9.107, 8.836, 10.153], [4.161, 4.121, 12.081], [7.543, 0.136, 12.513], [8.574, 0.166, 7.684], [3.551, 10.152, 13.68], [7.752, 3.458, 8.249], [5.045, 8.766, 11.34], [6.914, 2.554, 9.32], [5.638, 3.724, 11.639], [7.454, 1.658, 12.144], [7.122, 0.737, 7.157], [2.515, 6.272, 6.054], [0.587, 4.054, 7.678], [2.703, 0.523, 12.643], [5.954, 2.307, 12.331], [3.325, 5.583, 10.073], [2.121, 0.061, 5.754], [1.067, 1.28, 6.089], [6.692, 6.547, 11.957], [4.037, 5.784, 5.578], [10.129, 0.573, 5.754], [1.225, 8.308, 9.869], [3.575, 5.255, 8.506], [0.416, 9.106, 7.179], [5.209, 7.2, 11.754], [7.108, 8.424, 6.758], [6.583, 4.948, 12.154], [5.492, 5.781, 6.391], [1.964, 9.177, 6.629], [6.399, 9.153, 10.522], [4.853, 9.607, 12.778], [1.657, 3.068, 8.394], [7.347, 8.009, 8.317], [0.631, 3.304, 11.366], [7.531, 6.784, 10.591], [6.373, 9.893, 6.598], [2.9, 6.389, 12.606], [1.683, 4.358, 11.945], [10.496, 8.462, 10.954], [0.985, 2.749, 5.38], [1.237, 5.369, 5.506], [7.818, 1.989, 10.56], [6.233, 7.219, 6.125], [6.572, 4.59, 6.065], [0.334, 4.105, 6.077], [5.57, 8.826, 15.275], [0.73, 6.784, 14.801], [2.387, 8.107, 22.8], [0.624, 3.174, 24.615], [4.136, 6.993, 23.086], [5.882, 5.587, 22.601], [9.445, 2.723, 17.069], [2.414, 3.949, 18.806], [7.64, 0.367, 24.552], [6.013, 0.318, 20.417], [4.132, 3.178, 24.613], [0.63, 0.364, 24.558], [4.13, 1.742, 23.088], [7.794, 0.443, 16.028], [0.636, 6.99, 23.093], [9.471, 5.126, 20.632], [7.628, 3.176, 24.611], [0.649, 0.965, 20.762], [6.854, 5.837, 18.724], [9.757, 8.839, 20.133], [8.999, 8.297, 17.693], [9.378, 4.326, 24.188], [4.408, 9.536, 20.347], [4.018, 2.784, 19.19], [2.374, 0.33, 22.603], [0.371, 7.816, 18.908], [7.351, 7.446, 13.14], [9.262, 0.213, 20.441], [2.378, 4.325, 24.188], [3.808, 7.94, 19.313], [5.88, 2.858, 22.793], [2.201, 5.22, 20.561], [4.128, 5.617, 24.554], [0.626, 1.74, 23.086], [4.142, 8.425, 24.615], [7.777, 7.705, 19.192], [4.041, 6.745, 20.876], [5.881, 4.327, 24.182], [7.636, 8.426, 24.613], [5.886, 8.11, 22.791], [9.592, 9.768, 16.501], [0.701, 6.673, 20.95], [9.379, 5.586, 22.607], [6.122, 5.048, 20.568], [2.031, 8.84, 19.774], [9.389, 9.578, 24.184], [9.39, 8.108, 22.8], [0.607, 4.052, 20.711], [4.144, 1.535, 20.852], [9.48, 6.286, 19.02], [0.641, 8.423, 24.62], [4.383, 6.22, 18.061], [2.379, 0.179, 16.746], [2.496, 0.147, 20.463], [7.631, 1.742, 23.082], [5.889, 9.575, 24.183], [8.996, 0.605, 18.417], [6.98, 3.331, 16.697], [5.883, 0.333, 22.601], [7.627, 5.619, 24.56], [7.636, 6.993, 23.087], [4.133, 0.367, 24.556], [2.377, 2.854, 22.803], [9.384, 0.333, 22.596], [2.372, 5.582, 22.605], [4.229, 3.944, 16.996], [0.901, 9.221, 17.357], [4.043, 4.166, 20.709], [3.639, 0.304, 15.14], [0.63, 5.615, 24.565], [2.387, 9.576, 24.188], [3.554, 8.807, 17.29], [9.378, 2.86, 22.795], [0.49, 2.723, 16.021], [2.02, 6.444, 18.669], [2.589, 8.85, 14.039], [5.966, 8.253, 18.211], [2.952, 0.918, 18.631], [8.78, 5.019, 14.081], [0.089, 3.144, 14.248], [2.721, 5.134, 17.319], [7.782, 4.082, 20.773], [5.774, 3.673, 19.033], [0.446, 0.711, 15.849], [6.134, 6.171, 16.069], [7.663, 1.398, 20.988], [9.084, 8.815, 14.861], [2.396, 7.046, 14.263], [7.559, 6.704, 20.982], [7.196, 9.423, 14.08], [3.409, 6.46, 15.751], [2.207, 2.209, 16.587], [5.047, 7.752, 16.616], [7.365, 9.434, 20.216], [7.718, 1.672, 17.398], [6.222, 1.181, 18.531], [9.385, 6.943, 13.73], [1.211, 4.598, 16.388], [5.987, 4.792, 17.34]]}, "structure_after_r2SCAN": {"cell_angstrom": [10.5, 10.5, 30.0], "elements": "Si O Si O O O O O O Si O O Si O O O Si O O O Si O O O Si O O O O O Si O Si Si Si Si Si Si O O O O O Si Si O O O Si O O Si O Si Si O O Si O Si O O O O Si O O O O O Si O O O O Hf O O O O Hf O O Hf O Hf Hf O O O O O Hf O Hf O Hf O Hf Hf Hf O Hf O Hf O Hf O Hf O O Hf O O Hf O Hf O O O O O O Hf Hf Hf Hf O O O O Hf O O O O O O O O O Hf O O Ta O O O O O O Ta O O O O O O Ta O Lu O O Ta O Ta O Lu O Ta", "tags": "11010110011110111000000011111010111100011100100100101001100110111001000112222112122212121111211211121212221122211211221112111221122222221111221211111111111111111111111111", "positions_angstrom": [[9.591, 3.295, 13.608], [8.554, 2.137, 13.239], [9.562, 9.841, 6.667], [10.512, 6.958, 11.85], [8.583, 8.67, 6.059], [10.119, 3.83, 12.132], [0.884, 1.606, 11.91], [3.155, 3.699, 8.222], [9.185, 4.072, 5.962], [3.279, 5.053, 11.623], [2.337, 0.041, 10.278], [0.543, 9.522, 11.91], [7.775, 8.093, 9.855], [2.905, 9.26, 7.955], [3.972, 8.513, 10.255], [5.863, 3.418, 10.096], [2.638, 9.109, 9.548], [1.441, 1.63, 7.658], [7.373, 2.01, 6.142], [2.531, 6.176, 7.672], [7.741, 3.559, 6.593], [5.068, 5.57, 7.952], [2.299, 7.861, 5.731], [6.284, 1.317, 8.413], [1.62, 0.206, 11.734], [1.093, 3.055, 9.872], [9.265, 8.654, 10.132], [4.536, 4.272, 12.217], [7.602, -0.06, 12.456], [8.574, 0.166, 7.684], [3.796, 9.837, 13.725], [7.752, 3.458, 8.249], [5.2, 8.442, 11.284], [6.974, 2.506, 9.329], [5.905, 3.645, 11.714], [7.593, 1.476, 12.119], [7.122, 0.737, 7.157], [2.515, 6.272, 6.054], [0.587, 4.054, 7.678], [2.746, 0.21, 12.895], [6.147, 2.211, 12.4], [3.417, 5.51, 10.091], [2.121, 0.061, 5.754], [1.067, 1.28, 6.089], [7.022, 6.333, 11.881], [4.037, 5.784, 5.578], [10.129, 0.573, 5.754], [1.372, 8.148, 9.857], [3.575, 5.255, 8.506], [0.416, 9.106, 7.179], [5.49, 6.907, 11.762], [7.108, 8.424, 6.758], [7.032, 4.737, 12.136], [5.492, 5.781, 6.391], [1.964, 9.177, 6.629], [6.563, 8.937, 10.568], [4.887, 9.253, 12.678], [1.657, 3.068, 8.394], [7.347, 8.009, 8.317], [0.901, 3.137, 11.444], [7.718, 6.581, 10.443], [6.373, 9.893, 6.598], [2.991, 6.353, 12.563], [2.113, 4.028, 11.987], [10.643, 8.247, 10.939], [0.985, 2.749, 5.38], [1.237, 5.369, 5.506], [7.908, 1.886, 10.534], [6.233, 7.219, 6.125], [6.572, 4.59, 6.065], [0.334, 4.105, 6.077], [6.182, 8.375, 15.138], [1.1, 6.32, 14.85], [3.171, 7.093, 22.611], [1.408, 2.16, 24.426], [4.92, 5.979, 22.897], [6.666, 4.573, 22.412], [10.124, 2.096, 17.366], [3.471, 3.212, 18.544], [8.424, -0.647, 24.362], [6.754, -0.642, 20.284], [4.916, 2.164, 24.424], [1.415, -0.649, 24.368], [4.914, 0.728, 22.899], [8.412, -0.077, 15.992], [1.42, 5.976, 22.904], [10.273, 4.216, 20.381], [8.412, 2.162, 24.422], [1.398, 0.057, 20.625], [7.567, 5.09, 18.435], [10.513, 7.923, 19.929], [9.736, 7.467, 17.474], [10.163, 3.312, 23.999], [5.132, 8.612, 20.165], [4.864, 1.852, 19.126], [3.159, -0.684, 22.414], [1.125, 6.974, 18.642], [7.782, 7.178, 13.03], [10.022, -0.71, 20.272], [3.162, 3.311, 23.999], [4.507, 7.053, 19.093], [6.664, 1.844, 22.604], [3.016, 4.319, 20.33], [4.913, 4.603, 24.365], [1.41, 0.726, 22.897], [4.927, 7.412, 24.426], [8.549, 6.834, 18.971], [4.836, 5.779, 20.621], [6.665, 3.313, 23.993], [8.42, 7.412, 24.424], [6.671, 7.096, 22.602], [10.212, 9.119, 16.466], [1.473, 5.699, 20.782], [10.163, 4.572, 22.418], [6.89, 4.2, 20.287], [2.74, 7.954, 19.614], [10.173, 8.564, 23.995], [10.174, 7.094, 22.61], [1.414, 3.14, 20.326], [4.92, 0.554, 20.746], [10.248, 5.431, 18.808], [1.425, 7.409, 24.431], [5.122, 5.492, 17.736], [2.983, -0.444, 16.63], [3.242, -0.766, 20.295], [8.416, 0.728, 22.893], [6.673, 8.561, 23.994], [9.634, -0.243, 18.278], [7.74, 2.627, 16.491], [6.668, -0.681, 22.412], [8.411, 4.605, 24.371], [8.42, 5.979, 22.898], [4.917, -0.647, 24.367], [3.161, 1.84, 22.614], [10.169, -0.681, 22.407], [3.157, 4.568, 22.416], [5.001, 3.446, 16.275], [1.558, 8.524, 17.215], [4.861, 3.16, 20.649], [4.283, -0.027, 15.108], [1.414, 4.601, 24.376], [3.172, 8.562, 23.999], [4.235, 8.121, 17.192], [10.162, 1.846, 22.605], [1.024, 2.126, 16.119], [2.794, 5.638, 18.477], [2.866, 8.618, 14.429], [6.719, 7.529, 17.983], [3.641, 0.142, 18.52], [9.119, 4.559, 14.423], [0.317, 2.542, 14.434], [3.517, 4.361, 17.007], [8.536, 3.177, 20.344], [6.309, 3.078, 18.613], [1.012, 0.123, 15.862], [6.814, 5.634, 15.769], [8.425, 0.456, 20.823], [9.608, 8.353, 14.751], [2.736, 6.756, 14.348], [8.336, 5.769, 20.77], [7.775, 9.158, 14.024], [3.933, 5.948, 15.553], [2.774, 1.59, 16.61], [5.739, 7.172, 16.401], [8.128, 8.52, 20.047], [8.371, 1.064, 17.423], [6.814, 0.552, 18.537], [9.736, 6.435, 13.708], [1.823, 3.965, 16.295], [6.701, 4.16, 16.936]]}, "run_times": ["melt and quench of 2 cells with the learned potential PET-MAD, 64 runs (170 atoms): 3,289 to 6,056 s each on 4 vCPUs (AMD EPYC, Intel Xeon).", "r²SCAN relaxation, 127 runs (170 atoms): 133 to 1,243 s each on 16 vCPUs (AMD EPYC, Intel Xeon).", "HSE06 single point, 4 runs (170 atoms): 658 to 1,104 s each on 16 vCPUs (AMD EPYC, Intel Xeon)."]}